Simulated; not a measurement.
{"formula": "RbPbCuS2", "space_group": "P2/c", "property": "effective masses", "method": {"name": "r²SCAN+rVV10 without spin–orbit coupling or phonons, as the bare bands' conductivity masses, averaged over each edge's carriers at 300 K", "program": "The DFT code and BoltzTraP2 26.3.1", "known_error": "Without spin–orbit coupling, masses in compounds of Tl, Pb, Bi, Po or At can be far off, and in our tests on two lead chalcogenides were about four times the measured ones or more."}, "notes": ["A carrier's mass is the harmonic mean over directions.", "The distance to the next band is the least at one k-point, among the states within 0.1 eV of the edge.", "Spin–orbit coupling on its heavy atoms can change the masses markedly.", "Coordinates of k are in the reciprocal axes of the conventional cell.", "The remaining notes are on the crystal's structure and ground state.", "r²SCAN+rVV10 puts Cu's and Ag's filled d levels too high, so such a compound's gap is typically 0.6 to 1.1 eV too narrow, and can close.", "With spin–orbit coupling a gap in r²SCAN+rVV10 is usually too narrow, so it needn't be nearer the real one than the gap without."], "structure": {"cell": {"a": 7.705, "b": 4.918, "c": 8.028, "beta": 110.28}, "sites": [["Rb", "2e", 0, 0.2588, 0.25], ["Pb", "2f", 0.5, 0.9102, 0.25], ["Cu", "2b", 0.5, 0.5, 0], ["S", "4g", 0.2713, 0.2507, 0.9975]], "relaxed_in": "r²SCAN+rVV10", "starting_structure": "a calculated one from the Alexandria database"}, "values": {"electron_mass_mₑ": 0.41, "electron_masses_by_direction_mₑ": {"along b": 0.29, "along c": 0.3, "normal to the bc plane": 2.1}, "electron_density_of_states_mass_mₑ": 0.53, "effective_density_of_conduction_states_at_300_K_per_cm3": 9.7e+18, "conduction_bottom_at": "zone-boundary point k = (0.5, 0, 0)", "distance_to_the_next_conduction_band_eV": 0.7, "hole_mass_mₑ": 1.0, "hole_masses_by_direction_mₑ": {"along c": 0.63, "along b": 0.91, "normal to the bc plane": 3.2}, "hole_density_of_states_mass_mₑ": 1.7, "effective_density_of_valence_states_at_300_K_per_cm3": 5.3e+19, "valence_top_at": "zone-boundary point k = (0.5, 0.5, 0)", "distance_to_the_next_valence_band_eV": 0.56}, "ground_state": {"method": "r²SCAN+rVV10", "program": "dft", "energy_above_hull_meV_per_atom": 54, "magnetic_order": "none"}, "notes_on_the_results": {"notes": ["The valence band comes within 0.02 eV of its top at the zone-boundary point k = (0.5, 0, 0) too."]}, "run_times": {"this_property": ["r²SCAN+rVV10 single point with band energies, 6 runs (10 atoms, 36 k-points): from 8 s (bands at 63 k-points) to 17 s (bands at 320 k-points) on 16 vCPUs (Intel Xeon), summing to 76 s.", "BoltzTraP2, band interpolation and Boltzmann transport (10 atoms, 2 bands, 637 irreducible k-points): 23 s on 4 vCPUs (Intel Xeon).", "Together these used 22 vCPU-minutes."]}}